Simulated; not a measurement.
{"formula": "LiSr2SiO4F", "space_group": "P2_1/m", "property": "relaxed structure and formation energy", "method": {"name": "r²SCAN", "program": "dft", "known_error": "On oxides and halides in our tests, it missed measured formation enthalpies by 0.07 eV per atom and volumes by 1% on average. Its competing phases and elements may have used any of our builds. Put on one zero, their energies agreed within 0.13 meV per atom in nine of ten, but about one magnetic run in fifty ended in another state."}, "notes": ["A learned potential took the relaxation's first steps, and DFT finished it. No distortion of lower symmetry was looked for, except any that an order of spins or orbitals brings, so the crystal may be unstable against one.", "The hull is built from a list of measured and predicted phases of these elements, in the same method. Most of those were relaxed by a learned potential and then loosely by DFT, which in a few left the potential's cell as it was.", "A label such as Sr1 counts that element's sites, in the structure's order.", "Our list of phases has no other structure of this formula, so none was compared.", "The gap in r²SCAN is typically 20 to 30% too narrow, by our tests."], "structure": {"cell": {"a": 6.547, "b": 5.402, "c": 6.936, "beta": 112.52}, "sites": [["Li", "2e", 0.148, 0.25, 0.8813], ["Sr", "2e", 0.1601, 0.25, 0.3732], ["Sr", "2e", 0.6355, 0.25, 0.8996], ["Si", "2e", 0.6546, 0.25, 0.3347], ["O", "2e", 0.4032, 0.25, 0.1563], ["O", "2e", 0.6601, 0.25, 0.5693], ["O", "4f", 0.2233, 0.5069, 0.7115], ["F", "2a", 0, 0, 0]], "relaxed_in": "r²SCAN", "before_relaxation": {"source": "a calculated one from the Materials Project", "space_group": "P2_1/m", "cell": {"a": 6.638, "b": 5.466, "c": 6.997, "beta": 112.29}, "sites": [["Li", "2e", 0.1482, 0.25, 0.8808], ["Sr", "2e", 0.1587, 0.25, 0.3735], ["Sr", "2e", 0.6352, 0.25, 0.8984], ["Si", "2e", 0.6547, 0.25, 0.3353], ["O", "2e", 0.4042, 0.25, 0.1584], ["O", "2e", 0.6628, 0.25, 0.5709], ["O", "4f", 0.2236, 0.5071, 0.7113], ["F", "2a", 0, 0, 0]]}}, "values": {"formation_energy_eV_per_atom": -3.272, "energy_above_hull_meV_per_atom": 5, "cohesive_energy_eV_per_atom": 5.72, "band_gap_eV": 5.79, "gap_is_direct": false, "least_direct_gap_eV": 5.86, "density_g_per_cm3": 4.3, "volume_Å3_per_atom": 12.59, "magnetic_order": "none", "dimensions_of_bonding": 3, "is_polar": false, "nearest_neighbours_Å": {"Si–O": 1.61, "Li–O": 2.0, "Li–F": 2.01, "Sr–O": 2.36}, "neighbours": {"Li": "3 O at 2.00 Å and 2 F at 2.01 Å [LiO₃F₂ square pyramid]", "Sr1": "8 O at 2.58 to 3.03 Å and 2 F at 2.75 Å", "Sr2": "8 O (1 at 2.36 and 7 at 2.73 to 2.87 Å) and 2 F at 2.59 Å", "Si": "4 O (1 at 1.61, 2 at 1.63 and 1 at 1.64 Å) [SiO₄ tetrahedron, angles 106 to 113°]", "O1 and O3": "1 Si at 1.63 to 1.64 Å, 1 Li at 2.00 Å and 4 Sr at 2.58 to 2.87 Å", "O2": "1 Si at 1.61 Å and 4 Sr (1 at 2.36, 2 at 2.91 and 1 at 3.03 Å)", "F": "2 Li at 2.01 Å (180° apart) and 4 Sr (2 at 2.59 and 2 at 2.75 Å)"}, "shortest_distances_of_other_pairs_Å": {"Sr–Si": 2.97, "Li–Sr": 3.15, "Li–Si": 3.56, "Sr–Sr": 3.73}, "lowest_mixture_of_other_formulas": [{"formula": "Li2SrSiO4", "space_group": "P3_121", "share_of_atoms": 0.444, "formation_energy_eV_per_atom": -2.897, "structure_is_from": "the Materials Project"}, {"formula": "Sr2SiO4", "space_group": "P2_1/c", "share_of_atoms": 0.389, "formation_energy_eV_per_atom": -3.296, "structure_is_from": "the Materials Project"}, {"formula": "SrF2", "space_group": "Fm-3m", "share_of_atoms": 0.167, "formation_energy_eV_per_atom": -4.24, "structure_is_from": "the Materials Project"}], "energy_above_that_mixture_meV_per_atom": 5}, "notes_on_the_results": {"notes": ["Through its 3 O and 2 F, Li shares faces with 4 Sr, edges with 4 Sr, and corners with 2 Li (Li–F–Li 180°) and 3 Si. Through its 8 O and 2 F, Sr1 shares faces with 1 Li and 4 Sr, edges with 3 Li, 4 Sr and 4 Si, and corners with 9 Sr. Through its 8 O and 2 F, Sr2 shares faces with 3 Li, 6 Sr and 1 Si, edges with 1 Li and 2 Si, and corners with 9 Sr and 1 Si. Through its 4 O, Si shares a face with 1 Sr, edges with 6 Sr, and corners with 3 Li and 1 Sr.", "The formation energy is relative to bcc Li, fcc Sr (ferromagnetic in r²SCAN, unlike the real metal; the moments lower that metal by about 8 meV per Sr atom), diamond Si, O₂ molecules and F₂ molecules.", "The relaxed crystal is itself among the listed phases, one from the Materials Project, and the Materials Project or the COD lists a sample in its space group.", "No moments survive from a start with parallel spins.", "The band gap is indirect, from the zone-boundary point k = (0.5, 0, 0) to Γ. The least direct gap lies at Γ. Here k is in the reciprocal axes of the conventional cell."]}, "run_times": {"relaxation_and_ground_state": ["r²SCAN single point (18 atoms, 48 k-points, spin-polarised): 18 s on 4 vCPUs (AMD EPYC).", "r²SCAN single point (18 atoms, 180 k-points): 8 s on 16 vCPUs (AMD EPYC).", "r²SCAN relaxation (18 atoms, 48 k-points, 7 steps): 11 s on 16 vCPUs (AMD EPYC).", "r²SCAN single point with band energies (18 atoms, 48 k-points, bands at 112 k-points): 10 s on 16 vCPUs (AMD EPYC).", "r²SCAN single point with band energies (18 atoms, 48 k-points, bands at 15 k-points): 12 s on 4 vCPUs (AMD EPYC).", "Together these used 9.7 vCPU-minutes."]}}